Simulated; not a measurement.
{"formula": "Ag3TiF8", "space_group": "C222", "property": "orbital make-up of the electronic states", "method": {"name": "r²SCAN, with Löwdin's projections of the states", "program": "our DFT code", "known_error": "In our tests on 61 crystals, our DFT code and VASP agreed within 0.05 eV on a centre and 1 point on a share nine times in ten, but another choice of orbitals often changes a share by 10 to 60% of itself, and typically moves a centre by 0.1 eV, or by 0.3 for an early metal's d and 0.7 for a metal's p."}, "notes": ["Our DFT code projects the states on free atoms' orbitals, made orthogonal by Löwdin's method, and our own script averages over energy, so counts and shares are approximate.", "A shell's centre is the mean energy of the middle 80% of its filled states, over all its element's atoms, and its marks are the means around their 10% and 90% points. Its count includes its share of the bonds, so a formally empty shell has one too.", "What a shell has below the lowest energy that is counted, as in the 2s bands of N, O and F, is left out, so its count can be short.", "Energies are from the Fermi level, and states are counted down to −12 eV. A shell may have gaps between its marks, so its centre is a mean and needn't be a level. Weight in a distant band can pull a mark far out, and the centre too.", "Densities of states are of both spins, and are converged to about 5%, except beside narrow peaks and in dips. Those at the Fermi level are averaged over about 0.1 eV, so beside a steep edge they take in its tail.", "The rest of the states lies in shells that aren't named, such as most elements' outer s, or in no orbital, as between the atoms. Most metals' empty p shells aren't projected on, so their neighbours' counts and shares take in part of that weight.", "The remaining notes are on the crystal's structure and ground state.", "Without a U, r²SCAN can turn an insulating oxide or halide with moments into a metal.", "r²SCAN can give a metal moments that are too large, or that the real one lacks, and can choose the wrong order."], "caution": "The crystal's structure or ground state is in some doubt; see the notes after the results.", "structure": {"cell": {"a": 5.474, "b": 11.007, "c": 6.851}, "sites": [["Ag", "2a", 0, 0, 0], ["Ag", "4k", 0.25, 0.25, 0.7582], ["Ti", "2d", 0, 0, 0.5], ["F", "4g", 0, 0.1952, 0], ["F", "4h", 0, 0.1745, 0.5], ["F", "8l", 0.235, 0.0158, 0.6943]], "relaxed_in": "r²SCAN", "starting_structure": "a calculated one from the Alexandria database"}, "values": {"filled_shells": {"Ag 4d": {"electrons_per_atom": 9.7, "centre_eV": -1.81, "lower_mark_eV": -4.1, "upper_mark_eV": -0.9}, "Ti 3d": {"electrons_per_atom": 1.7, "centre_eV": -5.6, "lower_mark_eV": -5.9, "upper_mark_eV": -3.7}, "F 2p": {"electrons_per_atom": 5.6, "centre_eV": -4.38, "lower_mark_eV": -5.7, "upper_mark_eV": -2.5}}, "states_at_the_fermi_level_per_eV_per_atom": 0.4, "mean_states_per_eV_per_atom_in_ranges_from_the_fermi_level": {"−1.5 to 0 eV": 0.7, "−0.3 to 0 eV": 0.33, "0 to 0.3 eV": 0.24, "0 to 1.5 eV": 0.056}, "shares_at_the_fermi_level_percent": {"Ag 4d": 67, "F 2p": 28, "Ti 3d": 1, "the rest": 4}, "states_at_the_fermi_level_per_eV_per_atom_of_its_element": {"Ag 4d": 1.06, "Ti 3d": 0.067, "F 2p": 0.17}}, "ground_state": {"method": "r²SCAN", "program": "our DFT code", "energy_above_hull_meV_per_atom": 73, "magnetic_order": "ferromagnetic", "kind_of_order_is_decided_in_this_method": false}, "notes_on_the_results": {"notes": ["Within 1.5 eV of the Fermi level the density of states, per eV and atom and averaged over about 0.1 eV, is highest (1.79) at −1.35 eV. It stays above half of that from −2.12 to −1.07 eV, which reaches beyond those 1.5 eV. Within 1.5 eV of the Fermi level it is lowest (0.000) at +1.40 eV.", "The remaining notes are on the crystal's structure and ground state.", "The magnetic order is undecided, since the lowest states are too close to rank with confidence.", "The ground state's Fermi level lies about 0.4 eV below a gap of about 1.9 eV, with 1 hole between them for every 12 atoms."]}, "run_times": {"this_property": ["Our DFT code, r²SCAN single point with density of states (12 atoms, 245 k-points, 1,960-point k-mesh for the density of states, spin-polarised): 1.7 min on 16 vCPUs (AMD EPYC)."]}}